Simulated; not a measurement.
{"formula": "CsPbYBr6", "space_group": "P312", "property": "Bader charges", "method": {"name": "r²SCAN+rVV10, with Bader's analysis of the density", "program": "our DFT code", "known_error": "In our tests on over 100 crystals, our DFT code's and VASP's mean charges of an element differed by 0.01 e in the median, and by about 0.3 e at most, in perchlorates, where our DFT code's match a calculation with all the electrons."}, "notes": ["A Bader charge is not an oxidation state: in a salt it's usually smaller, and in an alloy it also counts how the atoms share the space.", "Our own script averages the atoms' charges, and gives any maximum of the density on a bond between two like atoms of a non-metal or metalloid to those atoms.", "The values leave out spin–orbit coupling.", "The remaining notes are on the crystal's structure and ground state.", "The gap of a halide in r²SCAN+rVV10 is typically 25 to 35% too narrow, by our tests.", "With spin–orbit coupling a gap in r²SCAN+rVV10 is usually too narrow, so it needn't be nearer the real one than the gap without."], "values": {"mean_charges_e": {"Cs": 0.87, "Pb": 1.22, "Y": 2.1, "Br": -0.7}, "mean_basin_volumes_Å3": {"Cs": 40.6, "Pb": 25.5, "Y": 14.9, "Br": 43.8}}, "structure": {"cell": {"a": 7.639, "c": 7.369}, "sites": [["Cs", "1a", 0, 0, 0], ["Pb", "1d", "1/3", "2/3", 0.5], ["Y", "1f", "2/3", "1/3", 0.5], ["Br", "6l", 0.3928, 0.0214, 0.7263]], "relaxed_in": "r²SCAN+rVV10", "starting_structure": "a calculated one from the Alexandria database"}, "ground_state": {"method": "r²SCAN+rVV10", "program": "our DFT code", "energy_above_hull_meV_per_atom": 47, "magnetic_order": "none"}, "notes_on_the_results": {"notes": ["The basins leave out 8% of the cell, where the density is under 0.001 electrons per bohr³."]}, "run_times": {"this_property": ["Our DFT code, r²SCAN+rVV10 single point with Bader charges (9 atoms, 5×5×5 k-mesh): 37 s on 4 vCPUs (Intel Xeon)."]}}